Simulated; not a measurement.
{"formula": "Ti4V3", "space_group": "P2_1/m", "property": "magnetic ground state among collinear orders", "method": {"name": "r²SCAN", "program": "dft", "known_error": "On metals of V to Ni other than oxides and halides in our tests, it told rightly whether a magnet has a net moment or is an antiferromagnet in 82 of 96, made strong magnets' net moments 14% too large on average, and gave moments to 13 of 22 that have no magnetic order. Its competing phases and elements may have used any of our builds. Put on one zero, their energies agreed within 0.13 meV per atom in nine of ten, but about one magnetic run in fifty ended in another state."}, "notes": ["The moments are spins alone, and a site's is that within a sphere whose radius is about 0.4 of its atom's shortest bond.", "A label such as Ti1 counts that element's sites, in the structure's order.", "Plain r²SCAN's moments in the antiferromagnetic metals that we tested were about right where the measured ones are large, but 1 to 2 μB too high where those are about 2 μB or less. Plain r²SCAN also gives moments, small or large, to many metals that have no magnetic order.", "r²SCAN's large moments on V made several metals' volumes over 5% too large in our tests."], "caution": "Some of these results are doubtful; see the notes after them.", "structure": {"cell": {"a": 6.978, "b": 4.491, "c": 7.824, "beta": 112.18}, "sites": [["Ti", "2e", -0.0003, 0.25, 0.2529], ["Ti", "2e", 0.1752, 0.25, 0.973], ["Ti", "2e", 0.2885, 0.25, 0.6713], ["Ti", "2e", 0.7259, 0.25, 0.8126], ["V", "2e", 0.427, 0.25, 0.3916], ["V", "2e", 0.5818, 0.25, 0.1089], ["V", "2e", 0.8567, 0.25, 0.5326]], "relaxed_in": "r²SCAN", "starting_structure": "a calculated one from the Open Quantum Materials Database"}, "values": {"magnetic_order": "antiferromagnetic", "kind_of_order_is_decided_in_this_method": true, "net_moment_μB_per_formula_unit": 0.0, "site_moments_μB": {"Ti1": [0.08, -0.08], "Ti2": [0.97, -0.97], "Ti3": [0.2, -0.2], "Ti4": [0.15, -0.15], "V1": [1.84, -1.84], "V2": [1.85, -1.85], "V3": [2.06, -2.06]}, "list_of_orders": [{"order": "the ground state's order (spins opposed in none of the Ti2–V2 pairs at 2.63 Å, all of the V1–V1 pairs at 2.77 Å, none of the V1–V3 pairs at 2.78 Å and all of the V1–V2 pairs at 2.80 Å)", "energy_meV_per_magnetic_atom": -234}, {"order": "spins opposed in all of the Ti2–V2 pairs at 2.63 Å, all of the V1–V1 pairs at 2.77 Å, none of the V1–V3 pairs at 2.78 Å and all of the V1–V2 pairs at 2.80 Å (0.6 μB on Ti)", "energy_meV_per_magnetic_atom": -127}, {"order": "spins opposed in none of the Ti2–V2 pairs at 2.63 Å, all of the V1–V1 pairs at 2.77 Å, all of the V1–V3 pairs at 2.78 Å and all of the V1–V2 pairs at 2.80 Å", "energy_meV_per_magnetic_atom": -107}, {"order": "parallel spins on V1, V2 and V3 with Ti2 opposed (0.6 μB on Ti and 1.3 to 1.8 μB on V)", "energy_meV_per_magnetic_atom": 0}]}, "ground_state": {"method": "r²SCAN", "program": "dft", "energy_above_hull_meV_per_atom": 8}, "notes_on_the_results": {"notes": ["By their coarse meshes of k-points, the list's energies can be several meV off.", "Spins are opposed in all of the V1–V1 pairs at 2.77 Å and in none of the V1–V3 pairs at 2.78 Å. The spins form alternating (100) layers, 1.0 to 1.9 Å apart.", "This is the lowest state found from 68 collinear starts. The list's distances and energies, per V, are from rougher runs with fewer k-points, on one structure close to the final one. With the two compared states relaxed and with the full k-points, this state lies 128 meV per V below the state that parallel spins led to. Some spins of a parallel start turned over by themselves, so there is no relaxed parallel state to compare with. The list leaves out further states, from −90 up."]}}